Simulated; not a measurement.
{"formula": "LiCr(PO4)(OH)", "space_group": "P-1", "property": "band gap", "method": {"name": "HSE06, without phonons or spin–orbit coupling", "program": "dft", "known_error": "In our tests on 44 magnetic insulators of 3d metals, HSE06 missed the measured gap, mostly an edge of absorption, by 0.7 eV on average, and was usually too wide."}, "notes": ["The least direct gap is taken within one spin.", "Excitations within a partly filled d shell can absorb light far below this gap.", "Coordinates of k are in the reciprocal axes of the conventional cell.", "The remaining notes are on the crystal's structure and ground state.", "r²SCAN+U can choose the wrong magnetic order, or give one to a crystal that really has none."], "caution": "The crystal's structure or ground state is in some doubt; see the notes after the results.", "values": {"band_gap_eV": 4.78, "gap_type": "indirect", "valence_top_at": "zone-boundary point k = (0.5, −0.5, 0)", "conduction_bottom_at": "Γ", "least_direct_gap_eV": 4.83, "least_direct_gap_at": "zone-boundary point k = (0.5, −0.5, 0)", "sizes_of_the_largest_moments_within_atomic_spheres_μB": {"Cr": 2.48}}, "structure": {"cell": {"a": 5.085, "b": 5.311, "c": 7.214, "alpha": 106.65, "beta": 109.19, "gamma": 97.69}, "sites": [["Li", "2i", 0.2549, 0.6066, 0.1767], ["Cr", "1a", 0, 0, 0], ["Cr", "1b", 0, 0, 0.5], ["H", "2i", 0.3553, 0.0694, 0.3469], ["P", "2i", 0.3227, 0.6385, 0.7684], ["O", "2i", 0.1108, 0.6597, 0.8818], ["O", "2i", 0.1587, 0.954, 0.2768], ["O", "2i", 0.2661, 0.7879, 0.6122], ["O", "2i", 0.3109, 0.3387, 0.6631], ["O", "2i", 0.3675, 0.244, 0.0669]], "relaxed_in": "r²SCAN+U (U = 1 eV on Cr)", "starting_structure": "a calculated one from the Materials Project"}, "ground_state": {"method": "r²SCAN+U", "program": "dft", "energy_above_hull_meV_per_atom": 0, "band_gap_eV": 3.24, "magnetic_order": "ferromagnetic", "kind_of_order_is_decided_in_this_method": false}, "notes_on_the_results": {"notes": ["Both edges belong to the majority spin.", "The remaining notes are on the crystal's structure and ground state.", "The magnetic order is undecided, since the lowest states are too close to rank with confidence.", "The gap depends on the order: in r²SCAN+U and on the same k-points, another state, with opposed spins and no net moment, has a gap that is 0.27 eV wider."]}, "run_times": {"this_property": ["HSE06 single point with band energies (18 atoms, 45 k-points, bands at 10 k-points, spin-polarised): 34 s on 16 vCPUs (Intel Xeon)."]}}